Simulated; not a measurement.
{"property": "binding energies and charge levels of a defect pair", "host": "cuprite Cu₂O", "formula": "Cu2O", "space_group": "Pn-3m", "defect": "Mg on a site of Cu next to N on a site of O", "symbol": "Mg_Cu–N_O", "method": "The defects' values and the gaps are calculated by DFT, and not measured. The main ones are the hybrid HSE06's, with r²SCAN's beside them where those were obtained. The program is the DFT code, a plane-wave PAW code, at 420 eV, with one mean-value k-point in each supercell. In every functional the cell is held at r²SCAN's lattice, and the host's sites and the distances between them are r²SCAN's. At each charge r²SCAN relaxed many starts in the small cell (sites, bonds made or broken, spins and random moves), and the best of those in the main cell. HSE06 then relaxed the best few at the charges that might be stable, with further starts where a carrier might settle on one atom. Charged cells have Kumagai and Oba's correction (Phys. Rev. B 89, 195205), by our own code, with the static permittivity. Band edges are the perfect crystal's in the same functional, a hybrid's from a coarse mesh plus r²SCAN's change to a fine one, and they aren't shifted to the measured gap. As a check of the size, r²SCAN's lowest structures were relaxed again in the large cell. There is no spin–orbit coupling, dispersion term or vibrational energy. Each run's spin is collinear and fixed. Open shells with no net spin were tried only on dangling bonds in a covalent crystal, or where some moments had turned over by themselves. Holes on separate anions were mostly tried only with parallel spins, so their net spin is undecided.", "known_error": "Against 60 measured levels of pairs, most of them in Si and none a deep one in an oxide, this method's HSE06 missed by 0.09 eV on average and by at most 0.42, so close levels or spins may be in the wrong order, and 14 of the 60 came out metastable or at or beyond a band's edge. Against 18 measured binding energies HSE06 missed by 0.21 eV on average and by at most 0.74, nearly always binding too strongly. Other functionals' values weren't checked against measurements. Levels in wide-gap oxides and nitrides are probably less sure, since they move with the share of exact exchange. The large cell moved about 95% of r²SCAN's levels and bindings by 0.09 eV or less, though it tends to move a layered host's further. Searching 61 defects again, with three times the random moves, found a lower state in HSE06 for 5 of them, by 0.2 to 0.5 eV, and at 7 of 183 stable charges.", "definitions": "The two parts are nearest neighbours of their kinds of site, except where an atom has left its site and joins them, and an interstitial lies beside its partner or on an atom beside it. A binding energy is the separate parts' energy less the pair's, so it's positive where they attract. At a fixed charge the parts share it in the cheapest way that their counted states allow, which may leave a hole (h⁺) or an electron (e⁻) to the crystal. At a given Fermi level each has its own stable charge, and electrons come and go at that level. A neutral defect is the lowest of its neutral state and its charged ones with their carriers given to the crystal, at the band's edge or self-trapped. Each charge has the lowest sites, shape and spin that were found for it, so a level may join states on unlike sites. Levels are thermodynamic. Stable charges, structures and unlabelled values are HSE06's. A level at or just beyond an edge is of a localised state, and may lie inside the real gap, above all where HSE06's is too narrow. Another functional's values are for the same charges, from its own valence band, and may lie outside its own gap. They're left out where no such state was obtained in it, or its lowest isn't counted. A state isn't counted if a carrier has over 30% of its weight spread on the far half of the atoms, so shallow, hydrogen-like levels are missing, and such a donor or acceptor shows as charged across the gap. Nor is one in which the host breaks down at an extreme charge, by joining its anions with more holes than the parts bring or by further atoms leaving their sites, though most that have a milder charge's shape do count, as do most pairs with v_O at +2. Such states weren't searched in full. A state's energy is its cell's less the perfect cell's, with its electrons exchanged at the valence band's top and no reservoir for its atoms. Its nearest atoms are in Å from its middle. An atom's moment is the spin in its share of the cell, which can be a neighbour's dangling bond's. A small v is a vacancy.", "notes_with_values_in_HSE06_unless_they_name_another_method": ["Some of these results are doubtful; see the notes after them."], "band_gap_eV": {"HSE06": 2.03, "r2SCAN": 0.79}, "binding_energies": {"at_fixed_charge": [{"reaction": "Mg_Cu(+1) + N_O(0) → Mg_Cu–N_O(+1)", "binding_eV": {"HSE06": 0.54}}, {"reaction": "Mg_Cu(+1) + N_O(-1) → Mg_Cu–N_O(0)", "binding_eV": {"HSE06": 1.1, "r2SCAN": 1.02, "r2SCAN_in_the_large_cell": 1.0}}], "by_fermi_level_in_HSE06": [{"fermi_level": "the valence band's top", "reaction": "Mg_Cu(+1) + N_O(+1) + e⁻ → Mg_Cu–N_O(+1)", "binding_eV": {"HSE06": 0.49}}, {"fermi_level": "mid-gap", "reaction": "Mg_Cu(+1) + N_O(-1) → Mg_Cu–N_O(0)", "binding_eV": {"HSE06": 1.1}}, {"fermi_level": "the conduction band's bottom", "reaction": "Mg_Cu(-1) + N_O(-1) → Mg_Cu–N_O(0) + 2 e⁻", "binding_eV": {"HSE06": 0.43}}], "between_neutral_defects_in_HSE06": {"binding_eV": {"HSE06": 2.05}, "with_their_carriers_in_the_crystal": []}}, "stable_charges_in_HSE06": [1, 0], "charge_transition_levels": [{"transition": "(+1/0)", "above_valence_band_eV": {"HSE06": 0.05}, "below_conduction_band_in_HSE06_eV": 1.98}], "parts_alone": {"Mg_Cu": {"stable_charges_in_HSE06": [1, 0, -1], "charge_transition_levels": [{"transition": "(+1/0)", "above_valence_band_eV": {"HSE06": 1.57, "r2SCAN": 0.6, "r2SCAN_in_the_large_cell": 0.62}, "below_conduction_band_in_HSE06_eV": 0.46}, {"transition": "(0/-1)", "above_valence_band_eV": {"HSE06": 1.83, "r2SCAN": 0.83, "r2SCAN_in_the_large_cell": 0.82}, "below_conduction_band_in_HSE06_eV": 0.2}]}, "N_O": {"stable_charges_in_HSE06": [1, 0, -1], "charge_transition_levels": [{"transition": "(+1/0)", "above_valence_band_eV": {"HSE06": 0.04}, "below_conduction_band_in_HSE06_eV": 1.99}, {"transition": "(0/-1)", "above_valence_band_eV": {"HSE06": 0.62, "r2SCAN": 0.25, "r2SCAN_in_the_large_cell": 0.23}, "below_conduction_band_in_HSE06_eV": 1.41}]}}, "states": [{"method": "HSE06", "charge": 1, "stable_for_fermi_levels_eV": [0.0, 0.05], "net_spin_μB": 1, "structure": "One Cu lies between the sites, with 1 N at 1.93 Å, 1 O at 1.94 Å and 4 Cu at 2.36 to 2.48 Å. One N lies on a 4-fold site of O, with 5 Cu at 1.83 to 1.93 Å. One Mg lies between the sites, with 4 O at 1.97 to 2.08 Å. A 2-fold site of Cu is empty, 1.50 Å from the Cu, 3.31 Å from the N and 1.66 Å from the Mg. A 2-fold site of Cu is empty, 4.28 Å from the Cu, 6.08 Å from the N and 1.35 Å from the Mg. The two empty sites are 3.00 Å apart. Its largest moments, in μB, are 0.14 on Cu, 0.12 on Cu and 0.11 on N.", "energy_eV": {"HSE06": 4881.208}, "of_which_Kumagai_Oba_correction_eV": 0.131, "nearest_atoms": ["Cu 0.59 -1.25 -0.05", "N 1.48 -2.71 0.83", "Mg -0.76 1.40 -0.28", "O 1.03 1.22 0.65", "O -0.69 3.09 -1.28", "O -0.71 -0.44 -1.25", "O -2.44 1.22 0.74", "Cu 2.53 -3.83 1.84", "Cu 0.49 -3.90 -0.17", "Cu 2.84 -1.95 -0.18", "Cu 0.48 -1.98 2.24", "Cu -1.83 -1.72 -0.35", "Cu 0.26 -1.60 -2.49"]}, {"method": "HSE06", "charge": 0, "stable_for_fermi_levels_eV": [0.05, 2.03], "net_spin_μB": 0, "structure": "One Cu lies between the sites, with 1 N at 1.91 Å, 1 O at 1.93 Å and 4 Cu at 2.38 to 2.46 Å. One N lies on a 4-fold site of O, with 5 Cu at 1.84 to 1.91 Å. One Mg lies between the sites, with 4 O at 1.97 to 2.07 Å. A 2-fold site of Cu is empty, 1.57 Å from the Cu, 3.32 Å from the N and 1.62 Å from the Mg. A 2-fold site of Cu is empty, 4.31 Å from the Cu, 6.08 Å from the N and 1.38 Å from the Mg. The two empty sites are 3.00 Å apart.", "energy_eV": {"HSE06": 4881.262}, "of_which_Kumagai_Oba_correction_eV": 0, "nearest_atoms": ["Cu 0.54 -1.31 -0.09", "N 1.47 -2.71 0.84", "Mg -0.73 1.39 -0.26", "O 1.05 1.26 0.68", "O -0.66 3.09 -1.26", "O -0.71 -0.42 -1.26", "O -2.42 1.24 0.74", "Cu 2.51 -3.84 1.84", "Cu 0.46 -3.89 -0.18", "Cu 0.46 -1.95 2.22", "Cu 2.84 -1.93 -0.17", "Cu 0.26 -1.56 -2.51", "Cu -1.87 -1.69 -0.36"], "next_state_found": {"method": "HSE06", "higher_by_eV": {"HSE06": 0.26}, "net_spin_μB": 0, "structure": "One Mg lies between the sites, with 3 O at 1.96 to 2.26 Å and 1 N at 2.15 Å. One N lies 0.39 Å from a 4-fold site of O, with 4 Cu at 1.83 to 1.90 Å and 1 Mg at 2.15 Å. A 2-fold site of Cu is empty, 1.20 Å from the Mg and 3.14 Å from the N. Those two atoms are 2.15 Å apart. Of the host's other atoms, these have drawn together: Cu–Cu from 3.00 to 2.51 Å and Cu–Cu from 3.00 to 2.40 Å."}}], "search": {"charges_tried": [-2, -1, 0, 1, 2], "r2SCAN_relaxations_in_the_small_cell": 331, "r2SCAN_relaxations_in_the_main_cell": 29, "HSE06_relaxations": 3}, "host_crystal": {"lattice": "relaxed in r²SCAN", "primitive_cell_Å": ["4.2457 0.0000 0.0000", "0.0000 4.2457 0.0000", "0.0000 0.0000 4.2457"], "atoms_Å": ["Cu 0.0000 0.0000 0.0000", "Cu 0.0000 2.1228 2.1228", "Cu 2.1228 2.1228 0.0000", "Cu 2.1228 0.0000 2.1228", "O 1.0614 1.0614 1.0614", "O 3.1842 3.1842 3.1842"], "static_permittivity_in_r2SCAN_xx_yy_zz": [9.2, 9.2, 9.2], "supercells": {"small": {"atoms": 72, "nearest_image_Å": 10.4}, "main": {"atoms": 120, "nearest_image_Å": 12.7, "matrix": [[-2, 1, 2], [2, -2, 1], [2, 1, 2]], "k_point": [0.23, -0.23, 0.25]}, "large": {"atoms": 240, "nearest_image_Å": 15.9}}}, "notes_on_the_results": {"notes_with_values_in_HSE06_unless_they_name_another_method": ["Mg_Cu–N_O(+1) has rearranged so that its parts' sites are 3.52 Å apart, against 1.84 Å for the nearest such sites, so its binding and levels aren't those of a plain pair on nearest sites.", "Mg_Cu–N_O(0) has rearranged so that its parts' sites are 3.52 Å apart, against 1.84 Å for the nearest such sites, so its binding and levels aren't those of a plain pair on nearest sites.", "Mg_Cu(-1) has more of the host's atoms off their sites than at +1, so its further carriers may be held by the rearranged host as much as by the defect."]}, "run_times": ["search of many r²SCAN relaxations, four at a time, in the small cell, 8 runs (72 atoms): 1,168 to 2,549 s each on 16 vCPUs (AMD EPYC).", "r²SCAN relaxation, in the main cell, 30 runs: 57 to 268 s each on 8 vCPUs (AMD EPYC, Intel Xeon).", "HSE06 band edges, in the primitive cell (6 atoms): 10 s on 32 vCPUs (AMD EPYC).", "r²SCAN band edges, in the primitive cell, 2 runs (6 atoms): 4 to 7 s each on 32 vCPUs (AMD EPYC).", "HSE06 relaxation, in the main cell, 4 runs: 5 to 18 s each on one H100.", "r²SCAN relaxation, in the large cell, 3 runs: 5 to 10 s each on one H100."]}